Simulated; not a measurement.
{"formula": "Zn2SnO4", "space_group": "P4_122", "property": "a dopant's or impurity's charge states, levels and formation energy", "of": {"defect": "K on Zn's site", "site": ["Zn", "4c", 0.2538, 0.2538, 0.375]}, "series": ["Guests on Zn's site in Zn2SnO4 (P4_122)", "K on Zn's site in different crystals"], "results": {"r²SCAN": {"method": {"name": "r²SCAN supercell at one k-point, searched from several starting structures in PBEsol, corrected for its size, and set against HSE06's band edges, with the energies of the states that are stable or nearly so from a larger supercell of 280 atoms", "program": "VASP 6.6.1 for the supercells and the alignment of the band edges, and our DFT code for the host's permittivities, gap in HSE06 and competing phases, with our own scripts for the search, the relaxations and the size correction", "known_error": "As it's run here, 23 levels of single acceptors were 0.20 eV from measured ones on average, or 48% of their mean depth, and mostly too deep. It gave no value for 1 more, which may be the harder ones. The tests of the method as it's run here weren't blind: the calculation, and our rules for which values count, were refined after results on those cases had been seen, though nothing was fitted to them. With earlier builds and no larger supercell, a blind test missed our pass mark on 15 acceptors, whose depths were 0.20 eV from measured ones on average (75% of the mean depth), and mostly too large. Localised holes have come out as much as 0.8 eV too deep, which for Zn in Ga₂O₃ was 108% of the measured depth. Formation energies were checked only for 8 interstitial 3d metals in Si, and were 0.43 eV (16%) from measured ones on average, and mostly too low.", "formation_energies": "They are VASP's, all lowered by 0.03 eV, which is our DFT code's difference from it on single points at a charge of −1, each with its own elements. That is because VASP's PAW files here are lighter."}, "values": {"host_band_gap_in_HSE06_eV": 3.27, "stable_charges": [0, -1], "further_charges_may_be_stable": true, "transition_levels": [{"charges": "0/-1", "rests_on": "the carrier's orbital in the distorted cell without it, which avoids self-interaction", "above_valence_band_eV": 1.06, "below_conduction_band_eV": 2.21, "kind": "hole localised at the defect"}], "formation_energy_with_fermi_level_at_valence_band_top_eV": {"0": 3.14, "-1": 4.2}, "formation_energy_with_fermi_level_in_mid_gap_eV": 2.57, "growth_for_these_energies": {"favours_the_defect": "most", "chemical_potentials_from_elements_at_0_K_eV": {"K": -2.36, "Zn": -2.18}, "in_equilibrium_with": ["the phases into which the crystal would decompose, in its place", "O₂ gas at 1000 K and 1 bar", "solid ZnO from the Materials Project", "solid SnO₂ from the Materials Project", "solid K₂Sn₃O₇ from the Materials Project"]}, "unpaired_electrons": {"0": 1, "-1": 0}, "capture_of_a_carrier": {"charge_before": 0, "captures": "electron", "zero_phonon_line_eV": 2.21, "relaxation_energy_eV": 0.75, "mean_phonon_energy_meV": 67, "huang_rhys_factor": 11.2, "classical_barrier_to_nonradiative_capture_eV": 0.71, "emission_peak_if_radiative_eV": 1.46, "emission_width_at_300_K_eV": 0.57}}, "bader_charges": {"method": "Bader's partition of r²SCAN's density in our DFT code, on VASP's structures and spins, in units of e. They are usually much smaller than formal charges.", "by_the_cell's_charge": {"−1": {"guest": 0.81, "atom_that_it_replaces": 1.35, "nearest_neighbours": [{"element": "O", "count": 4, "mean_charge": -1.31, "in_the_perfect_crystal": -1.31}]}}}, "second_code": {"method": "Our DFT code repeated the stable states in r²SCAN as single points on VASP's structures and spins, with its own PAW files and its own energies of the elements. It then searched each for a lower electronic state, with the spin free and the atoms held. The structures, the band edges, any change in a larger supercell and any hydrogen-like estimate are taken from the first calculation, so those aren't checked. For a localised carrier only the closed shell at its structure was repeated, since its energy is taken from that.", "levels_above_valence_band": {"(0/−1)": {"VASP_eV": 1.06, "dft_eV": 1.04, "difference_as_percent_of_the_gap": -0.8}}, "formation_energy_from_the_elements_in_mid_gap": {"VASP_eV": 2.42, "dft_eV": 2.39, "difference_as_percent": -1.1}, "search_by_charge": {"−1": "It found no state more than 0.05 eV lower."}}}, "HSE06": {"method": {"name": "HSE06 supercell at one k-point, with the atoms relaxed from where r²SCAN left them after a search in PBEsol, and also from where the other hybrid did, and corrected for its size, with r²SCAN's changes of energy in a larger supercell of 280 atoms", "program": "Our DFT code, after the semilocal runs in VASP 6.6.1, with our own scripts for the search, the relaxations and the size correction", "known_error": "As it's run here, 22 levels of single acceptors were 0.12 eV from measured ones on average, or 29% of their mean depth. It gave no value for 2 more, which may be the harder ones. The tests of the method as it's run here weren't blind: the calculation, and our rules for which values count, were refined after results on those cases had been seen, though nothing was fitted to them. It usually binds a localised hole less deeply than the study in r²SCAN does."}, "values": {"host_band_gap_eV": 3.31, "stable_charges": [1, 0, -1], "further_charges_may_be_stable": true, "transition_levels": [{"charges": "+1/0", "above_valence_band_eV": 0.56, "below_conduction_band_eV": 2.75}, {"charges": "0/-1", "above_valence_band_eV": 0.67, "below_conduction_band_eV": 2.64}], "capture_of_a_carrier": {"charge_before": 0, "captures": "electron", "zero_phonon_line_eV": 2.64, "relaxation_energy_eV": 0.91, "mean_phonon_energy_meV": 58, "huang_rhys_factor": 15.7, "classical_barrier_to_nonradiative_capture_eV": 0.81, "emission_peak_if_radiative_eV": 1.72, "emission_width_at_300_K_eV": 0.6}}}, "DD-RSH-CAM": {"method": {"name": "DD-RSH-CAM supercell at one k-point, with the atoms relaxed from where r²SCAN left them after a search in PBEsol, and corrected for its size, with r²SCAN's changes of energy in a larger supercell of 280 atoms", "program": "Our DFT code, after the semilocal runs in VASP 6.6.1, with our own scripts for the search, the relaxations and the size correction", "known_error": "As it's run here, 20 levels of single acceptors were 0.53 eV from measured ones on average, or 122% of their mean depth, and mostly too deep. We count that as a miss. It gave no value for 4 more, which may be the harder ones. The tests of the method as it's run here weren't blind: the calculation, and our rules for which values count, were refined after results on those cases had been seen, though nothing was fitted to them. Localised holes have come out over 1 eV too deep, which for Li in MgO is over 150% of the measured depth."}, "values": {"host_band_gap_eV": 4.78, "stable_charges": [1, 0, -1], "further_charges_may_be_stable": true, "transition_levels": [{"charges": "+1/0", "above_valence_band_eV": 1.7, "below_conduction_band_eV": 3.08}, {"charges": "0/-1", "above_valence_band_eV": 1.85, "below_conduction_band_eV": 2.93}], "capture_of_a_carrier": {"charge_before": 0, "captures": "electron", "zero_phonon_line_eV": 2.93, "relaxation_energy_eV": 1.2, "mean_phonon_energy_meV": 57, "huang_rhys_factor": 21.1, "classical_barrier_to_nonradiative_capture_eV": 0.62, "emission_peak_if_radiative_eV": 1.73, "emission_width_at_300_K_eV": 0.69}}}}, "agreement": "The functionals r²SCAN, HSE06 and DD-RSH-CAM agree that this defect can turn negative (an acceptor level), but not on whether it can also turn positive (a donor level): in r²SCAN it is stable at a charge of 0 and −1; in HSE06 and DD-RSH-CAM at +1, 0 and −1. A level counts here however deep it is, and needn't dope the crystal. Further charges may be stable in each. Of the levels that can be compared, (0/−1) differs most: r²SCAN, HSE06 and DD-RSH-CAM put it 32%, 20% and 39% of the way up their gaps, and differ by 19% of the gap. These results aren't independent: the hybrids start from r²SCAN's structures and spins, or from each other's, and try no other charge, and r²SCAN takes HSE06's band edges.", "formation_energy_from_the_elements_in_mid_gap": {"about": "The guest comes from its element at 0 K, and any atom that it replaces returns to its own, so no compound limits their chemical potentials. The Fermi level is in the middle of HSE06's gap, and each method has its own lowest charge there. The elements have r²SCAN's structures and magnetic orders in each method, but for weak moments and moves worth under 0.05 eV, and any change that r²SCAN found in a larger supercell is added in each. Unless it's noted otherwise, the r²SCAN and rev-vdW-DF2 values are VASP's, shifted by our DFT code's difference from it on single points in r²SCAN. The HSE06 value comes from the same code and supercells as its levels, with no dispersion forces. The rev-vdW-DF2 value comes from single points in VASP on r²SCAN's structures and spins, at each charge within 0.5 eV of the lowest in r²SCAN. HSE06's and rev-vdW-DF2's formation energies haven't been checked against measurements.", "r²SCAN": {"program": "VASP, shifted towards our DFT code", "charge": -1, "energy_eV": 2.39}, "HSE06": {"program": "our DFT code", "charge": -1, "energy_eV": 2.56, "by_charge_with_fermi_level_at_valence_band_top_eV": {"+1": 2.98, "0": 3.54, "−1": 4.21}}, "rev-vdW-DF2": {"program": "VASP, shifted towards our DFT code", "charge": -1, "energy_eV": 2.39}, "agreement": {"on_the_sign": "they agree", "spread_eV": 0.17, "spread_as_percent_of_the_mean_size": 7}}, "explaining_quantities": {"about": "These are for the first supercell, and the charges that came out stable, except those whose energy is only an estimate. Each functional relaxes from the last one's structure, and stops once it's predicted to gain under 8 meV more (16 in r²SCAN, after its first step), so distances may be a few hundredths of an Å off its own minimum, or still the last one's. One k-point can split bonds that should be equal, by as much as 6% for a soft centre in a narrow gap, and so a splitting of that size doesn't show a real distortion. A guest's move off its site may be false too. Orbitals are Kohn–Sham ones at the supercell's one k-point, which misses the band edges, and count from that functional's own valence-band top with no correction for the cell's charge, so they aren't transition levels. The nearest atoms needn't all be bonded.", "host_band_edges_on_r²SCAN's_structure_with_the_mean_potentials_aligned": {"r²SCAN": {"valence_band_top_eV": 0.0, "conduction_band_bottom_eV": 2.01}, "HSE06": {"valence_band_top_eV": -0.96, "conduction_band_bottom_eV": 2.31}}, "host_static_permittivity_in_r²SCAN_principal_values": [10.9, 10.9, 10.9], "r²SCAN": {"moments_and_shares": "within VASP's atomic spheres", "nearest_atoms_of_the_replaced_atom_Å": {"O": [1.97, 1.97, 2.01, 2.02]}, "by_charge": {"0": {"nearest_atoms_Å": {"O": [2.3, 2.3, 2.32, 2.34]}, "guest_off_its_site_Å": 0.11, "largest_move_of_a_host_atom_Å": 0.44, "percent_of_the_trapped_carrier_on_the_guest": 3}, "-1": {"nearest_atoms_Å": {"O": [2.3, 2.3, 2.31, 2.32]}, "guest_off_its_site_Å": 0.03, "largest_move_of_a_host_atom_Å": 0.35, "the_cell's_moment_μB": 0, "highest_filled_orbital": {"eV": 0.27, "percent_on_the_guest": 3}, "lowest_empty_orbital": {"eV": 2.85, "percent_on_the_guest": 1}}}}, "HSE06": {"moments_and_shares": "Hirshfeld's and Voronoi's, in our DFT code", "nearest_atoms_of_the_replaced_atom_Å": {"O": [1.98, 1.98, 2.02, 2.02]}, "by_charge": {"+1": {"nearest_atoms_Å": {"O": [2.3, 2.31, 2.33, 2.34]}, "guest_off_its_site_Å": 0.11, "largest_move_of_a_host_atom_Å": 0.42, "the_cell's_moment_μB": 2, "moment_on_the_guest_μB": 0.06, "highest_filled_orbital": {"eV": 0.12, "percent_on_the_guest": 0}, "lowest_empty_orbital": {"eV": 1.16, "percent_on_the_guest": 3}}, "0": {"nearest_atoms_Å": {"O": [2.27, 2.31, 2.33, 2.35]}, "guest_off_its_site_Å": 0.15, "largest_move_of_a_host_atom_Å": 0.44, "the_cell's_moment_μB": 1, "moment_on_the_guest_μB": 0.04, "highest_filled_orbital": {"eV": 0.17, "percent_on_the_guest": 1}, "lowest_empty_orbital": {"eV": 1.27, "percent_on_the_guest": 4}}, "-1": {"nearest_atoms_Å": {"O": [2.3, 2.3, 2.32, 2.33]}, "guest_off_its_site_Å": 0.04, "largest_move_of_a_host_atom_Å": 0.35, "the_cell's_moment_μB": 0, "highest_filled_orbital": {"eV": 0.26, "percent_on_the_guest": 2}, "lowest_empty_orbital": {"eV": 4.15, "percent_on_the_guest": 0}}}}, "DD-RSH-CAM": {"moments_and_shares": "Hirshfeld's and Voronoi's, in our DFT code", "nearest_atoms_of_the_replaced_atom_Å": {"O": [1.99, 1.99, 2.03, 2.03]}, "by_charge": {"+1": {"nearest_atoms_Å": {"O": [2.3, 2.3, 2.34, 2.34]}, "guest_off_its_site_Å": 0.1, "largest_move_of_a_host_atom_Å": 0.38, "the_cell's_moment_μB": 2, "moment_on_the_guest_μB": 0.08, "highest_filled_orbital": {"eV": 0.1, "percent_on_the_guest": 0}, "lowest_empty_orbital": {"eV": 3.43, "percent_on_the_guest": 5}}, "0": {"nearest_atoms_Å": {"O": [2.27, 2.31, 2.34, 2.35]}, "guest_off_its_site_Å": 0.12, "largest_move_of_a_host_atom_Å": 0.41, "the_cell's_moment_μB": 1, "moment_on_the_guest_μB": 0.04, "highest_filled_orbital": {"eV": 0.19, "percent_on_the_guest": 2}, "lowest_empty_orbital": {"eV": 3.65, "percent_on_the_guest": 5}}, "-1": {"nearest_atoms_Å": {"O": [2.31, 2.31, 2.33, 2.33]}, "guest_off_its_site_Å": 0.04, "largest_move_of_a_host_atom_Å": 0.35, "the_cell's_moment_μB": 0, "highest_filled_orbital": {"eV": 0.29, "percent_on_the_guest": 3}, "lowest_empty_orbital": {"eV": 5.64, "percent_on_the_guest": 0}}}}}, "structure": {"host": {"relaxed_in": "r²SCAN", "relaxed_by": "our DFT code", "cell": {"a": 6.133, "c": 8.615}, "sites": [["Zn", "4a", 0, 0.225, 0], ["Zn", "4c", 0.2538, 0.2538, 0.375], ["Sn", "4b", 0.5, 0.2339, 0], ["O", "8d", 0.0103, 0.2554, 0.7561], ["O", "8d", 0.2574, 0.4776, 0.9901]], "starting_structure": "a calculated one from the Alexandria database"}, "defect_in_r²SCAN": {"supercell_vectors_Å": [[6.133, 6.133, -8.615], [6.133, -6.133, -8.615], [-6.133, 6.133, -8.615]], "the_16_nearest_atoms_from_the_guest_by_charge_Å": {"0": [["O", 0.09, -1.84, 1.37], ["O", -1.76, -0.02, -1.47], ["O", 0.09, 1.92, 1.31], ["O", 1.98, -0.01, -1.25], ["Zn", -1.47, -2.98, 1.11], ["Zn", -2.93, -1.59, -1.1], ["O", -1.53, 2.98, -1.04], ["O", -3.01, -1.58, 1.01], ["Sn", -2.99, 1.57, -1.13], ["O", 0.09, -1.44, -3.27], ["O", -3.04, 1.63, 0.95], ["O", 0.1, 1.37, -3.3], ["O", -1.39, 0.07, 3.3], ["O", -1.52, -3.09, -1.02], ["O", 1.75, 3.02, -0.97], ["Sn", 1.63, -3.03, 1.14]], "-1": [["O", -0.01, -1.86, 1.36], ["O", -1.86, -0.01, -1.36], ["O", -0.01, 1.92, 1.29], ["O", 1.92, -0.02, -1.3], ["Zn", -1.56, -2.98, 1.1], ["Zn", -2.98, -1.57, -1.11], ["O", -1.62, 3.01, -1.05], ["O", 3.02, -1.62, 1.05], ["O", 1.67, 3.01, -0.98], ["O", 3.01, 1.67, 0.98], ["Sn", -3.05, 1.54, -1.13], ["Sn", 1.55, -3.05, 1.12], ["O", 0.08, 1.39, -3.32], ["O", 1.39, 0.07, 3.32], ["O", 0.06, -1.48, -3.29], ["O", -1.47, 0.06, 3.3]]}}}, "notes": {"on all the methods": ["Charges from +1 to −1 were calculated, in a supercell of 112 atoms whose images lie 12.2 Å apart. There, at one mean-value k-point, away from Γ, VASP relaxed 35 defect structures with PBEsol, and then, with r²SCAN, the best at each charge that the defect held. A relaxation stops, often at its first step in the second functional, once it is predicted to gain under 4 meV more in the first or 8 meV in the second (16 after its first step), and that gain is counted. One that runs out of steps may have up to 50 meV left. The size correction (after Kumagai and Oba) uses a static permittivity of 10.9. Of the structures in PBEsol, 4 began from random distortions on the reported site, at a charge of −1. Where PBEsol left other forms near the best there, the lowest few were relaxed in r²SCAN too. That stage found no clearly lower state that is counted. Each of two sites of Zn had its own search through the charges. The numbers here are for the site Zn2, on which the defect costs least in r²SCAN, to within 0.05 eV, at a charge of 0.", "The levels on the other site are only for information, and are from r²SCAN's energies in the first supercell, counted from HSE06's valence-band top. On Zn1 it costs 0.34 eV more in mid-gap, and has (0/−1) at 1.08 eV.", "Only the nearest neighbours are listed, so longer bonds may be left out.", "An element's sites are numbered in the order in which the structure lists them.", "Every value leaves out spin–orbit coupling, which in r²SCAN hardly changes the host's gap.", "The host was relaxed with its symmetry kept. On a coarser k-mesh that both codes took, VASP's gap with the supercell's PAW files differs from our DFT code's in HSE06 by −0.052 eV (−1.6%), and in DD-RSH-CAM by −0.070 eV (−1.5%). The conduction-band bottom is set by our DFT code's gap, so depths below it from VASP's cells would change by as much against VASP's own.", "DD-RSH-CAM's share of exact exchange comes from the electronic permittivity in r²SCAN, and wasn't made self-consistent. Fitted to the screening in the random-phase approximation on r²SCAN's bands, its inverse range is 1.46 Å⁻¹.", "The search can still miss a lower structure. In 91 settled defects of a random sample, twelve further random starting structures at each charge that they held lowered the least energy at some Fermi level by over 0.1 eV in 11, in r²SCAN's first supercell. The median of those falls was 0.4 eV (17% of the gap), and the largest 1.9 eV. Counting unstable charges too, 27 of 424 states fell by over 0.1 eV. This record's values include no such further random structures.", "To scale any error here, 0.1 eV is 3.1% of this crystal's gap in HSE06. The tests and other runs of ours that the methods' notes cite mostly used earlier builds of the programs."], "on r²SCAN": ["Aligned by the mean electrostatic potential, HSE06's valence-band top lies 0.96 eV below r²SCAN's, and its conduction-band bottom 0.30 eV above r²SCAN's, whose gap is 2.01 eV with the supercell's settings. Unless it is said below, a deep level stays put while those edges move, so its depth changes by that edge's shift.", "With r²SCAN, VASP also relaxed the states that are stable or nearly so in a larger supercell, of 280 atoms whose images lie 16.2 Å apart, and corrected them likewise. That changed their energies by −0.13 eV at 0 with the hole trapped and −0.24 eV at −1. The results include those changes, while the structures are the first cell's. Any other charge takes the change of the nearest one that was repeated without a trapped carrier. Counting from the valence-band top, the first cell alone gave (0/−1) at 1.17 eV. A still larger cell might move (0/−1) and the formation energy by up to as much again, either way.", "At the level (0/−1) the hole is localised on and around one O (one with 1 K, 1 Sn and 2 Zn neighbours). Its energy is taken from the orbital that it empties, in the distorted cell with that orbital filled, since r²SCAN would spread it out, and moves with the valence-band top from r²SCAN to HSE06. It isn't known whether the defect can turn positive, since no starting structure put a second hole into the first one's distortion.", "At a charge of −1, it has 4 O at 2.31 Å, where Zn had 4 O at 1.97 to 2.02 Å. At a charge of 0 the defect has the localised hole. 32% of its orbital is on one O, with 30% on one Zn and 21% in all on three more O nearby. The first O's 2 bonds to Zn, of 1.94 Å, change by between −0.07 and +0.05 Å, its bond to Sn, of 1.97 Å, lengthens by 0.07 Å, and its bond to K, of 2.30 Å, hardly changes.", "These energies put the crystal 7 meV per atom above its competing phases of other formulas, which is within the functional's error, so it is taken as level with them, which narrows the chemical potentials' range or fixes them.", "At a charge of 0 the defect can capture an electron from the conduction-band bottom, which frees 2.21 eV. The atoms then move, by 1.7 amu^½ Å in mass-weighted distance, and give 0.75 eV to phonons, so the emission peaks at 1.46 eV. That relaxation includes its change of +0.04 eV from the first supercell to the larger one in r²SCAN, since that cell changed the two charges' energies unequally. Of the first supercell's 0.71 eV, 0.26 eV is the correction for the cell's size, mostly for the ions' polarisation beyond it. The motion and its forces are only those within the cell. By the forces that set off that motion, the phonons' mean energy is 67 meV, and so the Huang–Rhys factor is 11. That makes the band 0.53 eV wide at half its height in the cold, and 0.57 eV at 300 K. The two states' parabolas cross 0.71 eV up, which is the classical barrier to capture without light. Any error in HSE06's gap passes into these energies. Stiff modes rule the phonons' mean energy, so the Huang–Rhys factor is a lower bound. In our tests of an earlier version of this method in GaN, emission peaks were 0.15 to 0.9 eV too low, or 4 to 26% of its gap.", "By this method a hole also traps itself in the perfect crystal, by 0.42 eV, so no more than the rest of its depth binds it to the defect.", "O₂ is taken as no richer than at 1000 K and 1 bar, and all else is at 0 K.", "The supercell's shape and volume were held, and the strain around this K reaches its images, so the formation energies may be too high or too low.", "HSE06 often makes so wide a gap too narrow, by a few tenths of an eV or, in the widest, by over 2 eV, so levels may lie further from one edge or both than is given, and one just inside the true gap may be missed. The edges' error also passes into the formation energies of charged states, and of those with a shallow or localised carrier.", "The chemical potentials rest on energies at 0 K in r²SCAN, by our DFT code, of the elements, the host and any competing phases, each relaxed within its symmetry and searched for lower magnetic states in small cells. Those phases were picked from lists of known and predicted crystals by earlier calculations and learned potentials' estimates, so one may have been missed. Unmeasured cells that seem to be only the host with a little of the guest weren't counted.", "The potentials depend on a compound of which our lists have no measured structure. If it isn't really so stable, the defect would usually cost less."], "on HSE06": ["Our DFT code then relaxed the perfect cell and five of the defect's structures in HSE06, on the same lattice. The perfect cell's atoms moved by up to 0.02 Å, which gained 0.13 eV, and the defect's structures were given the same moves beforehand. The valence-band top and the gap of 3.31 eV are HSE06's by our DFT code for the crystal's own cell, whose atoms were relaxed likewise, but on a k-mesh and with its symmetry kept. That widened the gap by 0.04 eV.", "At each structure's end our DFT code searched for a lower electronic state, with the net spin free. The atoms were held in that search, so it can miss a state that is lower only once they have moved. At a charge of +1 the state that counts is that search's, with two unpaired electrons, and lies 0.80 eV below the state with no net spin from which the search began, which is part of its gain on relaxing.", "At a charge of 0 the defect was also relaxed from the structure and spin that it has in DD-RSH-CAM, which gave no clearly lower state that it holds tightly.", "With r²SCAN, VASP also relaxed the states that are stable or nearly so in a larger supercell, of 280 atoms whose images lie 16.2 Å apart, and corrected them likewise. That changed their energies by −0.13 eV at 0 and −0.24 eV at −1. HSE06 wasn't run in that cell, and its energies at those charges are given the same changes. A still larger cell might move a level by up to as much again, either way. Any other charge takes the change of the nearest one that was repeated without a trapped carrier. Where its own hole is spread and not trapped, that state takes the change of the one without it.", "As the Fermi level rises through the gap, the defect's charge goes from +1 to 0, then −1. (+1/0) lies 0.56 eV above the valence-band top and 2.75 eV below the conduction-band bottom. (0/−1) lies 0.67 eV above the valence-band top and 2.64 eV below the conduction-band bottom.", "Counting from the valence-band top, the study from r²SCAN's energies, in HSE06's gap of 3.27 eV on r²SCAN's structure, has (0/−1) at 1.06 eV. That study's energy at a charge of 0 isn't plain r²SCAN's, whose self-interaction tends to spread a carrier. The trapped hole's energy is taken from its orbital, as calculated in the same structure without that carrier.", "At a charge of −1, it has 4 O at 2.31 Å, where Zn had 4 O at 1.98 to 2.02 Å. At a charge of 0, with one unpaired electron and 63% of the atoms' spin on one O, it has 4 O at 2.27 to 2.35 Å, where Zn had 4 O at 1.98 to 2.02 Å. At a charge of +1, with two unpaired electrons and 60% of the atoms' spin on two O, it has 4 O at 2.30 to 2.34 Å, where Zn had 4 O at 1.98 to 2.02 Å.", "The defect's own relaxation in HSE06 gained 0.84 eV at +1, 0.08 eV at 0 and 0.03 eV at −1. With self-interaction taken out, the study in r²SCAN traps a hole 1.06 eV from the valence-band top, at a charge of 0. Methods can differ by half an eV or more on such a carrier, even on one structure.", "At a charge of 0 the defect can capture an electron from the conduction-band bottom, which frees 2.64 eV. The atoms then move, by 2.2 amu^½ Å in mass-weighted distance, and give 0.91 eV to phonons, so the emission peaks at 1.72 eV. That relaxation includes its change of +0.04 eV from the first supercell to the larger one in r²SCAN, since that cell changed the two charges' energies unequally. Of the first supercell's 0.87 eV, 0.26 eV is the correction for the cell's size, mostly for the ions' polarisation beyond it. The motion and its forces are only those within the cell. By the forces that set off that motion, the phonons' mean energy is 58 meV, and so the Huang–Rhys factor is 16. That makes the band 0.54 eV wide at half its height in the cold, and 0.60 eV at 300 K. The two states' parabolas cross 0.81 eV up, which is the classical barrier to capture without light. Any error in HSE06's gap passes into these energies. Stiff modes rule the phonons' mean energy, so the Huang–Rhys factor is a lower bound. This hybrid's light, as it's calculated here, wasn't checked against measurement.", "No starting structure put a second hole into the first one's distortion, so a state with two may lie lower than any here, which would deepen its level or add one.", "The charge 0 is stable by only 0.05 eV, which is within this method's error, so it may not be stable at all. HSE06 often makes so wide a gap too narrow, by a few tenths of an eV or, in the widest, by over 2 eV, so levels may lie further from one edge or both than is given, and one just inside the true gap may be missed.", "The search can miss holes that are trapped on separate anions, and the hybrid was given a further start for them only where its notes say so, on one choice of atoms. So a state with several holes may lie lower than any here, by some tenths of an eV or more, which would move or add levels on the valence band's side."], "on DD-RSH-CAM": ["Our DFT code then relaxed the perfect cell and four of the defect's structures in DD-RSH-CAM, on the same lattice. The perfect cell's atoms moved by up to 0.04 Å, which gained 0.55 eV, and the defect's structures were given the same moves beforehand. The valence-band top and the gap of 4.78 eV are DD-RSH-CAM's by our DFT code for the crystal's own cell, whose atoms were relaxed likewise, but on a k-mesh and with its symmetry kept. That widened the gap by 0.08 eV. DD-RSH-CAM's share of exact exchange falls from 100% at short range to 24% at long range, which is the inverse of the crystal's electronic permittivity, and is half way between at 0.3 Å.", "At each structure's end our DFT code searched for a lower electronic state, with the net spin free. The atoms were held in that search, so it can miss a state that is lower only once they have moved. At a charge of +1 the state that counts is that search's, with two unpaired electrons, and lies 2.36 eV below the state with no net spin from which the search began, which is part of its gain on relaxing.", "With r²SCAN, VASP also relaxed the states that are stable or nearly so in a larger supercell, of 280 atoms whose images lie 16.2 Å apart, and corrected them likewise. That changed their energies by −0.13 eV at 0 and −0.24 eV at −1. DD-RSH-CAM wasn't run in that cell, and its energies at those charges are given the same changes. A still larger cell might move a level by up to as much again, either way. Any other charge takes the change of the nearest one that was repeated without a trapped carrier. Where its own hole is spread and not trapped, that state takes the change of the one without it.", "As the Fermi level rises through the gap, the defect's charge goes from +1 to 0, then −1. (+1/0) lies 1.70 eV above the valence-band top and 3.08 eV below the conduction-band bottom. (0/−1) lies 1.85 eV above the valence-band top and 2.93 eV below the conduction-band bottom.", "Counting from the valence-band top, the study from r²SCAN's energies, in HSE06's gap of 3.3 eV, has (0/−1) at 1.06 eV. That puts (0/−1) 2.21 eV below HSE06's conduction-band bottom. That study's energy at a charge of 0 isn't plain r²SCAN's, whose self-interaction tends to spread a carrier. The trapped hole's energy is taken from its orbital, as calculated in the same structure without that carrier.", "At a charge of −1, it has 4 O at 2.31 to 2.33 Å, where Zn had 4 O at 1.99 to 2.04 Å. At a charge of 0, with one unpaired electron and 79% of the atoms' spin on one O, it has 4 O at 2.27 to 2.35 Å, where Zn had 4 O at 1.99 to 2.04 Å. At a charge of +1, with two unpaired electrons and 79% of the atoms' spin on two O, it has 4 O at 2.30 to 2.34 Å, where Zn had 4 O at 1.99 to 2.04 Å.", "The defect's own relaxation in DD-RSH-CAM gained 2.47 eV at +1, 0.57 eV at 0 and 0.03 eV at −1. With self-interaction taken out, the study in r²SCAN traps a hole 1.06 eV from the valence-band top, at a charge of 0. Methods can differ by half an eV or more on such a carrier, even on one structure.", "At a charge of 0 the defect can capture an electron from the conduction-band bottom, which frees 2.93 eV. The atoms then move, by 2.4 amu^½ Å in mass-weighted distance, and give 1.20 eV to phonons, so the emission peaks at 1.73 eV. That relaxation includes its change of +0.04 eV from the first supercell to the larger one in r²SCAN, since that cell changed the two charges' energies unequally. Of the first supercell's 1.16 eV, 0.28 eV is the correction for the cell's size, mostly for the ions' polarisation beyond it. The motion and its forces are only those within the cell. By the forces that set off that motion, the phonons' mean energy is 57 meV, and so the Huang–Rhys factor is 21. That makes the band 0.62 eV wide at half its height in the cold, and 0.69 eV at 300 K. The two states' parabolas cross 0.62 eV up, which is the classical barrier to capture without light. Any error in DD-RSH-CAM's gap passes into these energies. Stiff modes rule the phonons' mean energy, so the Huang–Rhys factor is a lower bound. This hybrid's light, as it's calculated here, wasn't checked against measurement.", "No starting structure put a second hole into the first one's distortion, so a state with two may lie lower than any here, which would deepen its level or add one.", "The charge 0 is stable by only 0.08 eV, which is within this method's error, so it may not be stable at all. In our tests on oxides of Zn, Cd or main-group metals, DD-RSH-CAM's gap was usually wider than the measured one, in nine of them by 0.7 eV on average. So this gap may be too wide, and levels may lie nearer one edge or both than is given.", "The search can miss holes that are trapped on separate anions, and the hybrid was given a further start for them only where its notes say so, on one choice of atoms. So a state with several holes may lie lower than any here, by some tenths of an eV or more, which would move or add levels on the valence band's side."]}, "run_times": ["HSE06 single point, with a search for lower states, in our DFT code (112 atoms): 18 s on one H100.", "HSE06 relaxation, with a search for lower states, in our DFT code (112 atoms): 21 s on one H200.", "HSE06 band edges of the host in our DFT code (28 atoms): 30 s on 16 vCPUs (AMD EPYC).", "HSE06 relaxation of the host's own cell in our DFT code (28 atoms): 87 s on 8 vCPUs (AMD EPYC).", "HSE06 band edges of the host in our DFT code (28 atoms): 61 s on 8 vCPUs (AMD EPYC).", "HSE06 relaxation, with a search for lower states, in our DFT code, 5 runs (112 atoms): 538 to 7,579 s each on 16 vCPUs (AMD EPYC, Intel Xeon).", "DD-RSH-CAM single point, with a search for lower states, in our DFT code, 2 runs (112 atoms): 419 to 538 s each on 16 vCPUs (AMD EPYC, Intel Xeon).", "DD-RSH-CAM relaxation, with a search for lower states, in our DFT code, 5 runs (112 atoms): 544 to 7,453 s each on 16 vCPUs (AMD EPYC).", "DD-RSH-CAM band edges of the host in our DFT code (28 atoms): 41 s on 16 vCPUs (AMD EPYC).", "DD-RSH-CAM relaxation of the host's own cell in our DFT code (28 atoms): 169 s on 8 vCPUs (Intel Xeon).", "DD-RSH-CAM band edges of the host in our DFT code (28 atoms): 123 s on 8 vCPUs (AMD EPYC).", "HSE06 single point, with a search for lower states, in our DFT code (112 atoms): 166 s on 16 vCPUs (AMD EPYC).", "HSE06 single point of a reference in our DFT code, 2 runs (1 to 2 atoms): 16 to 28 s each on 8 vCPUs (AMD EPYC).", "r²SCAN single point, with a search for lower states, in our DFT code, 3 runs (112 atoms): 49 to 112 s each on 16 vCPUs (AMD EPYC, Intel Xeon).", "r²SCAN single point of a reference in our DFT code, 2 runs (1 to 2 atoms): 4 to 6 s each on 8 vCPUs (AMD EPYC)."]}